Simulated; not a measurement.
{"formula": "SrCa2", "space_group": "I4/mmm", "property": "optical response and colour of a metal", "method": {"name": "r²SCAN", "program": "dft", "known_error": "In our tests on 21 metals, its reflectance near 633 nm missed the measured one by 4 percentage points in the median, but by 19 to 28 in copper, TiN and AuAl₂, and in an earlier test by 38 in VN."}, "notes": ["The spectrum is that of independent particles, without local fields or spin–orbit coupling. The free electrons' damping isn't calculated, but taken as 0.1 eV. The transitions between bands are smeared by 0.1 eV, and their lifetimes, which would smooth peaks and dips, are left out.", "A reflectance is a flat surface's at normal incidence, and the colour is that of its mirror reflection in daylight. They and ε are means over polarisations. The film is free-standing and has that mean ε, and the sunlight is AM1.5G. The sphere is far smaller than the wavelength, and a value for a range is a mean over photon energy.", "These are the figures of the magnetic order that is given, and can change much with that order. The plasma energy and colour can be far off if the moments are false.", "The lowest plasmon is taken as the first energy at which ε₁ rises through zero with an ε₂ under 2, or under 5 if that zero is sharp. The strongest peak of energy loss can lie far higher."], "caution": "The crystal's structure or ground state is in some doubt; see the notes after the results.", "values": {"unscreened_plasma_energy_of_free_electrons_eV": 3.89, "least_unscreened_plasma_energy_over_polarisations_eV": 3.74, "polarisation_of_plasmon_and_onset": "none, as they are those of the mean ε", "lowest_plasmon_eV": 4.07, "interband_onset_eV": null, "width_of_clear_window_above_plasmon_eV": 0.14, "reflectance_percent": {"450 nm": 67, "550 nm": 77, "633 nm": 78, "650 nm": 78}, "permittivity_at_633_nm": {"ε1": -9.0, "ε2": 4.0}, "interband_ε2": {"0.5 eV": 37, "0.75 eV": 23, "1 eV": 17, "1.25 eV": 15, "1.5 eV": 9.4, "2 eV": 3.6, "3 eV": 1.7, "5 eV": 2.3}, "plasmonic_quality_−ε1/ε2_at_633_nm": 2.2, "colour_CIELAB": {"L*": 90, "a*": -3, "b*": 8, "C*": 9}, "sunlight_absorbed_by_an_opaque_piece_percent": 26, "daylight_through_a_10_nm_film_percent": 66, "width_of_hyperbolic_range_eV": 0.0, "absorption_of_a_small_sphere_in_water_um2_per_um3": {"400 to 700 nm": 85, "700 to 1350 nm": 6.3}, "mean_interband_ε2_from_800_to_2500_nm": 19}, "structure": {"cell": {"a": 4.075, "c": 17.132}, "sites": [["Sr", "2a", 0, 0, 0], ["Ca", "4e", 0, 0, 0.3277]], "relaxed_in": "r²SCAN", "starting_structure": "a calculated one from the Alexandria database"}, "ground_state": {"method": "r²SCAN", "program": "dft", "energy_above_hull_meV_per_atom": 22, "magnetic_order": "ferromagnetic", "kind_of_order_is_decided_in_this_method": false}, "notes_on_the_results": {"notes": ["The free electrons' plasma energy is 3.89 eV (4.0 across c and 3.7 along c). With the transitions between bands, the lowest plasmon lies at 4.07 eV, where the mean ε₁ rises through zero and ε₂, with the free electrons' part, is 0.80. By axis, the lowest plasmons are: 4.06 eV across c and 4.10 eV along c.", "Up to 8 eV, the mean ε₂ of the transitions between bands has local peaks of 1.9 at 3.2 eV and 3.2 at 5.5 eV. It is already over 1 at 0.3 eV, the lowest energy that is looked at, so no onset is given. But it falls under 1 higher up. Counting only energies below 5 eV, it stays there longest from 3.79 eV, and that stretch ends at 4.20 eV. It stays under 1 from the plasmon up to 4.20 eV, which is a clear window of 0.14 eV.", "Between 0.5 and 5 eV, a small sphere of it in water absorbs with its most prominent peak at 2.68 eV, where its cross-section for each volume is 184 μm² per μm³ and ε is −3.4 + 1.6i for the polarisation that absorbs most. The sphere's plasmon needs ε₁ near −3.5 and a small ε₂.", "From 5.22 eV to 5.48 eV, ε₁ is negative for one polarisation and positive for another. But to count as hyperbolic it has to be larger in size than ε₂ in both, and no such range is 0.05 eV wide. Within that stretch it comes nearest at 5.46 eV, where ε is −0.12 + 2.7i across c and 0.19 + 3.8i along c.", "The remaining notes are on the crystal's structure and ground state.", "The magnetic order is undecided, since the lowest states are too close to rank with confidence. DFT often gives a metal weak moments that the real one lacks, so this one's may not be real."]}, "run_times": {"this_property": ["r²SCAN single point with independent-particle optics (3 atoms, 1,600 k-points, 70 bands, k·p interpolation between the k-points, spin-polarised): 2.2 min on 4 vCPUs (AMD EPYC)."]}}